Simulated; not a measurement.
{"formula": "La6Mg23Te", "space_group": "Fm-3m", "property": "relaxed structure and formation energy", "method": {"name": "r²SCAN", "program": "dft", "known_error": "On alloys and other crystals with few anions or none in our tests, it missed measured formation enthalpies by 0.05 eV per atom and volumes by 1.5% on average. Its competing phases and elements may have used any of our builds. Put on one zero, their energies agreed within 0.13 meV per atom in nine of ten, but about one magnetic run in fifty ended in another state."}, "notes": ["A learned potential took the relaxation's first steps, and DFT finished it. No distortion of lower symmetry was looked for, except any that an order of spins or orbitals brings, so the crystal may be unstable against one.", "The values with spin–orbit coupling rest on a further run, with no atom moved. All the others leave it out.", "The hull is built from a list of measured and predicted phases of these elements, in the same method. Most of those were relaxed by a learned potential and then loosely by DFT, which in a few left the potential's cell as it was.", "The states at the Fermi level are averaged over about 0.1 eV.", "A label such as Mg1 counts that element's sites, in the structure's order.", "The formation energy is relative to double hcp La, hcp Mg and trigonal Te.", "Our list of phases has no other structure of this formula, so none was compared."], "structure": {"cell": {"a": 14.694}, "sites": [["La", "24e", 0.2818, 0, 0], ["Mg", "4a", 0, 0, 0], ["Mg", "24d", 0, 0.25, 0.25], ["Mg", "32f", 0.124, 0.124, 0.124], ["Mg", "32f", 0.3279, 0.3279, 0.3279], ["Te", "4b", 0.5, 0.5, 0.5]], "relaxed_in": "r²SCAN", "before_relaxation": {"source": "a guess, made by putting other elements into another crystal's structure, and relaxing or resizing it with learned potentials", "space_group": "Fm-3m", "cell": {"a": 14.648}, "sites": [["La", "24e", 0.2832, 0, 0], ["Mg", "4a", 0, 0, 0], ["Mg", "24d", 0, 0.25, 0.25], ["Mg", "32f", 0.1222, 0.1222, 0.1222], ["Mg", "32f", 0.3285, 0.3285, 0.3285], ["Te", "4b", 0.5, 0.5, 0.5]]}}, "values": {"formation_energy_eV_per_atom": -0.25, "energy_above_hull_meV_per_atom": 0, "cohesive_energy_eV_per_atom": 2.42, "band_gap_eV": 0.0, "states_at_fermi_level_per_eV_per_atom": 0.6, "unenhanced_sommerfeld_coefficient_mJ_per_K2_per_mol_of_atoms": 1.42, "density_g_per_cm3": 3.18, "volume_Å3_per_atom": 26.44, "magnetic_order": "none", "formation_energy_with_spin_orbit_eV_per_atom": -0.25, "band_gap_with_spin_orbit_eV": 0.0, "states_at_fermi_level_with_spin_orbit_per_eV_per_atom": 0.59, "dimensions_of_bonding": 3, "is_polar": false, "nearest_neighbours_Å": {"Mg–Mg": 3.0, "La–Te": 3.21}, "neighbours": {"La": "1 Te at 3.21 Å and 12 Mg (4 at 3.47, 4 at 3.64 and 4 at 3.70 Å)", "Mg1": "8 Mg at 3.16 Å [cube]", "Mg2": "8 Mg (4 at 3.00 and 4 at 3.19 Å) and 4 La at 3.70 Å [icosahedron]", "Mg3": "10 Mg (4 at 3.16, 3 at 3.19 and 3 at 3.64 Å) and 3 La at 3.47 Å", "Mg4": "9 Mg (3 at 3.00, 3 at 3.16 and 3 at 3.24 Å) and 3 La at 3.64 Å [icosahedron]", "Te": "6 La at 3.21 Å [TeLa₆ octahedron]"}, "lowest_mixture_of_other_formulas": [{"formula": "LaMg3", "space_group": "Fm-3m", "share_of_atoms": 0.473, "formation_energy_eV_per_atom": -0.152, "structure_is_from": "the Materials Project"}, {"formula": "La2Mg17", "space_group": "P6_3/mmc", "share_of_atoms": 0.461, "formation_energy_eV_per_atom": -0.093, "structure_is_from": "the Materials Project"}, {"formula": "LaTe", "space_group": "Fm-3m", "share_of_atoms": 0.067, "formation_energy_eV_per_atom": -1.836, "structure_is_from": "the Materials Project"}], "energy_above_that_mixture_meV_per_atom": -13}, "notes_on_the_results": {"notes": ["The relaxed crystal is itself among the listed phases, one built by analogy with a form of La₆Mg₂₃Sb.", "No lower state came from starting with parallel or opposed spins."]}, "run_times": {"relaxation_and_ground_state": ["The learned potential PET-MAD, first guess at the structure, which DFT may not use (30 atoms): 7 s on 4 vCPUs (Intel Xeon).", "r²SCAN single point, 2 runs (30 atoms): 13 s (4×4×4 k-mesh, light settings) and 31 s (16 k-points, spin-polarised) on 4 vCPUs (AMD EPYC).", "r²SCAN single point, 9 runs: from 11 s (30 atoms, 5×5×5 k-mesh) to 57 s (30 atoms, 4×4×4 k-mesh, spin-polarised, light settings) on 16 vCPUs, summing to 4.9 min.", "r²SCAN relaxation (30 atoms, 4×4×4 k-mesh, 4 steps): 20 s on 16 vCPUs (Intel Xeon).", "r²SCAN single point with band energies (30 atoms, 4×4×4 k-mesh, bands at 32 k-points): 36 s on 16 vCPUs (Intel Xeon).", "r²SCAN single point with density of states (30 atoms, 3×3×3 k-mesh, 6×6×6 k-mesh for the density of states): 24 s on 16 vCPUs (Intel Xeon).", "r²SCAN+SOC single point with density of states (30 atoms, 3×3×3 k-mesh, 6×6×6 k-mesh for the density of states): 29 s on 16 vCPUs (AMD EPYC).", "Together these used 1.9 vCPU-hours."]}}